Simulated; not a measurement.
{"film": "amorphous In–Hf oxide (In:Hf = 5:1)", "defect": "a proton", "series": "Protons in whole cells of amorphous oxides, from film to film", "method": "Plane-wave PAW DFT in our DFT code, at the one k-point (¼, ¼, ¼) and at the film's own fixed lattice. r²SCAN found the structures, with the middle of a smooth cutoff at 330 eV in the searches and then at 540 eV. HSE06, DD-PBE0 and HISS are single points at those structures, at 510 eV. DD-PBE0 has 1/ε∞ = 0.243 of exact exchange, by the film's calculated ε∞, and HISS is a double range-separated hybrid. An even number of electrons was relaxed without spin, and then tested for a lower magnetic state in r²SCAN, but not in the hybrids. \"HSE06, relaxed\" has each structure converged again in HSE06. The search alone was at the k-point (½, ½, ½). A site is named by the metals about its O in the perfect film. The proton was relaxed from three starts on every O, and from more on the lower ones, with no anneal of the film. The hydride was relaxed in holes throughout the cell, and again about the lowest. A minimum or a hop wasn't kept if its atoms that move over 0.5 Å are 20 or more, and form a chain across the cell, and so join their own images. A glass can relax for good when it's disturbed. So at low or limiting minima the defect was undone and the film relaxed, and any gain of over 0.05 eV was added back there, and at each minimum that is nearer to that film than to the first. That test can miss a gain, so a low site may still owe some of its depth to one. It can also find a gain that a form hadn't taken, which puts that form too high. At −1, H was also searched throughout the cell as a hydroxyl beside two electrons that metals trap, mostly by drawing two metals together as the O between them made way, or by making room for a lone pair on any Sn, Sb or Ge. That search was at (¼, ¼, ¼), and passed over any form whose undoing left the glass itself lower. Each such form has its own correction for images. It had no hops, so how fast it arises is unknown. The table's energies are r²SCAN single points at 540 eV on the search's structures. An O's lowest minimum may also be one that the search for hops came upon, and the low sites were searched hardest. The cell's lowest were relaxed again at 540 eV. A formation energy has the Fermi level at the same method's conduction edge, with the atoms at rest, counts O from ½O₂ and H from ½H₂, and has Kumagai and Oba's correction for a charge's images, as the mean over the cell's converged structures at that charge. The level is the Fermi level at which the lowest forms that were found at the two charges tie, wherever they lie in the cell. It's counted from that edge, so one in the gap is negative. Lengths, charges and harmonic wavenumbers are r²SCAN's. A metal counts as bonded to O and to H within 2.65 and 2.45 Å for In and 2.75 and 2.45 Å for Hf. A bond to O is broken or made if it passes that by 0.15 Å on both sides.", "film's_making": "The film is modelled by 6 cubic and periodic cells of 155 atoms, with no surface and no hydrogen of their own. They're fully oxidised (In at +3, Hf at +4), so no cation dopes them, and they have no carriers. A learned potential cooled each from a melt, at 30 K/ps from 1,900 to 700 K, at no pressure. Its cations began mixed at random, and cells so small can't show whether they would separate. 5 more of this film's cells were dropped for beginning to crystallise. r²SCAN relaxed the cells to zero pressure, though a cube keeps a shear stress, mostly of 1 to 2 GPa, and aged them: it put a vacancy (neutral, and +2) or a proton at each O, or a hydride beside each metal atom, relaxed, undid that and relaxed again, and kept forms that were over 0.04 eV lower with no O–O or metal–metal bond. A wider search can still find lower ones. A sputtered or ALD film isn't made so, and its structure may differ.", "known_errors": "The following tests are of the same methods in amorphous In–Ga–Zn oxides, and not in this film. In six cells of different compositions, r²SCAN's search for the proton went on with more starts at every O and about 70% more hops, which lowered the lowest site in one, by 0.06 eV. An anneal by a learned potential, of 32 ps at up to 900 K, then led to a deeper site in two, by 0.12 and 0.18 eV (9 and 15% of the long-range barrier), or in all six, by up to 0.5, if changes that span the cell count. None of those cells was of lowered density. Some of a site's depth in a hybrid may be a gain of the film's that r²SCAN lacks. The remaining tests were of defects at single sites in such films. Forms in five compositions were relaxed again in cells eight times as large, in r²SCAN at the lower cutoff and with no new search. Some bare vacancies then gave their electrons to the band, and fell by 0.4 to 1.5 eV (30% of r²SCAN's gap or more), so the small cell can hold forms that a film wouldn't. They were all three neutral ones whose filled level lay within 0.3 eV of the conduction edge, three of 13 from there to 0.7, and seven of nine at +1 within 0.6, but none of 13 deeper forms. With electrons kept at the defect, 39 levels moved by 0.05 eV (root mean square; 4% of that gap), and 81 formation energies by 0.06, but 20 others, in which more than five atoms move over 0.5 Å, by 0.18 (15%). At the same structures, 16 r²SCAN levels differed in VASP by 0.04 eV, and 40 formation energies by 0.07 (root mean squares; 3 and 5% of the gap). From each method's conduction edge, 29 levels lay on average 0.57 eV higher in r²SCAN than in the RPA with G₀W₀'s edge, and 0.40 higher in HSE06 (19 and 14% of G₀W₀'s gap). DD-PBE0's and HISS's differed from the RPA's by 2 and 5% of it (root mean squares), though their gaps are 17% wider. Those tests were made before the hydroxyl was searched at −1. With about twice the starts its energy stayed within 0.05 eV at 17 of 24 sites, fell at six, by up to 0.3 eV (about 25% of r²SCAN's gap), and rose at one, by 0.4. A site then also starts from the whole cell's other minima, which lowered about one in eight, by a median of 0.3 eV and up to 1.2. Others may be missed by as much. In cells eight times as large, 20 forms with two electrons trapped beside one H were relaxed again too. Five of the nine whose filled level lay over r²SCAN's conduction edge or within 0.3 eV of it gave them to the band, but none of 11 deeper ones. With their electrons kept, their levels moved by 0.05 eV (root mean square; 3% of r²SCAN's gap). With the hydroxyl, 13 r²SCAN levels differed in VASP by 0.02 eV (2% of the gap), and 11 lay on average 0.57 eV over the RPA's, HSE06's 0.36 over, DD-PBE0's 0.04 under and HISS's 0.06 over (19, 12, 1 and 2% of G₀W₀'s gap). The correction for images puts its whole charge at the H, which by a model of two point charges lowers its level by about 0.02 eV.", "lab_check": "Nothing that this method gives for defects in this film has been checked against measurements. Against six measured amorphous oxides with Sn or Mg, HSE06's gaps were on average 31% too narrow, and HISS's and DD-PBE0's 12 and 15% off (root mean squares). What follows is of the same method in oxides of In, Ga and Zn alone. We found no measured thermodynamic level or formation energy of this defect in an amorphous film, so those and their trends with composition are unchecked. r²SCAN and HSE06 make H a shallow donor in crystalline ZnO, In₂O₃ and β-Ga₂O₃, as H or muonium is observed to be, while DD-PBE0 and HISS put its (+1/−1) level 0.3 eV under β-Ga₂O₃'s conduction edge. In dense amorphous InGaZnO₄ each method makes the lowest H⁺ stabler than the lowest H⁻ up to the conduction edge, in all eight cells, and in HSE06 no neutral atom was stable at any of 58 sites, as measured carriers and muons imply. A hydroxyl beside two trapped electrons, which was searched after that check, is stabler than the cell's lowest H⁺ at the edge in one of them in DD-PBE0 and HISS, and in none in r²SCAN or HSE06. With no bar set, H⁻'s filled level there (at the 50 or so sites where it stood out from the valence band) was on average 27% shallower in HSE06 than a measured state that grows with H but may be OH's, and 3 to 6% deeper in HISS and DD-PBE0. Five of hydrogen's harmonic wavenumbers in crystalline ZnO and In₂O₃ were 5.3% from measured ones in r²SCAN (root mean square, with the stretches' anharmonicity taken out), which just misses our bar of 5%. HSE06's gap of amorphous InGaZnO₄ is 21% under measured ones, and DD-PBE0's and HISS's are 8 to 9% over.", "cell": {"name": "cell 2", "atoms": "In50 Hf10 O95", "side_Å": 12.62, "film's_density_g/cm³": 7.47, "defects_per_cm³": "5e+20"}, "table_in_r²SCAN": {"columns": "the O and its metals; and at its lowest minimum, H's distances to that O and to the next in Å, the furthest move of an atom of the film in Å, and the energy. Energies are in eV, over the table's lowest.", "rows": ["60 In3Hf 1.005 1.65 0.6 1.22", "61 In4 1.011 1.66 0.4 1.18", "62 In3 0.982 1.98 0.7 0.27", "63 In4 1.012 1.61 0.5 0.78", "65 In3Hf 1.005 1.66 0.7 0.63", "66 InHf2 0.997 1.80 0.5 0.52", "67 In4 0.968 2.21 0.6 1.04", "68 In4 1.020 1.53 0.5 0.70", "69 In3Hf 0.997 1.65 0.5 0.69", "70 In2Hf 1.012 1.49 0.3 0.26", "71 In4 0.979 2.02 0.5 0.54", "72 In3 0.982 1.88 0.2 0.67", "73 In2Hf 0.996 1.75 0.5 0.00", "74 In3Hf 0.972 2.26 0.8 1.16", "75 In4 0.999 1.63 0.6 0.77", "76 In2Hf 0.971 2.49 0.5 0.15", "77 In4 1.007 1.65 0.6 0.54", "78 In4 0.994 1.82 0.8 0.55", "79 In3Hf 0.988 1.92 0.7 1.54", "80 In4 0.994 1.89 0.5 1.50", "81 In3 0.972 2.38 0.8 0.40", "82 In2Hf 0.966 2.49 0.5 0.43", "83 In4 1.034 1.47 0.6 0.76", "84 InHf2 1.034 1.46 0.3 0.26", "85 In3 0.983 1.90 1.4 0.12", "86 InHf2 1.002 1.54 0.2 0.92", "87 In3Hf 1.014 1.54 1.0 0.52", "88 In2Hf 0.997 1.69 0.6 0.04", "89 In3Hf 0.975 1.89 1.2 0.60", "90 In3Hf 0.988 1.81 0.8 0.71", "91 In4 0.997 1.65 1.2 0.39", "92 In3Hf 0.991 1.89 0.8 0.76", "93 In2Hf 0.976 1.98 0.4 0.10", "94 In4 1.048 1.44 0.6 0.82", "95 In3Hf 1.012 1.60 0.7 0.26", "96 In3Hf 1.015 1.52 1.0 0.45", "97 In2Hf 0.968 2.20 0.4 0.50", "98 In3 1.016 1.64 0.9 0.06", "99 In2Hf 0.981 1.87 0.8 0.96", "100 In3Hf 0.992 1.76 1.7 0.52", "101 In2Hf 0.976 1.89 0.6 0.48", "102 In4 1.047 1.44 0.8 0.69", "103 In3 0.977 2.01 0.2 0.32", "104 In3Hf 1.001 1.54 0.4 1.11", "105 InHf2 1.039 1.45 0.4 0.69", "106 In3Hf 0.972 2.05 1.0 0.72", "107 In4 0.977 2.15 0.5 0.66", "108 In3Hf 0.974 2.11 0.6 0.53", "109 In3Hf 0.985 1.91 0.4 0.62", "110 In3 0.976 2.04 0.4 0.38", "111 In3 0.998 1.76 0.3 0.45", "112 In3Hf 0.996 1.81 0.8 0.90", "113 In2Hf 0.969 2.25 0.3 1.21", "114 In3Hf 1.021 1.55 0.5 0.61", "115 In3 1.001 1.70 0.5 0.69", "116 In3Hf 1.020 1.46 0.9 0.56", "117 In3Hf 1.039 1.46 0.4 0.94", "118 In3Hf 0.971 2.09 0.5 0.86", "119 In4 0.976 2.29 1.7 0.90", "120 In3 1.014 1.64 0.5 0.06", "121 In3Hf 1.010 1.57 0.5 0.75", "122 In3Hf 1.004 1.70 0.4 1.01", "123 In3Hf 0.984 1.77 1.2 0.56", "124 In2Hf 1.007 1.62 0.5 0.89", "125 In4 0.997 1.78 0.6 1.27", "126 In3Hf 0.993 1.85 0.5 0.86", "127 In3 0.991 1.66 0.5 0.60", "128 In3Hf 1.065 1.38 0.6 0.78", "129 In3Hf 1.075 1.35 0.4 1.25", "130 In3Hf 1.004 1.66 0.4 0.22", "131 InHf2 0.973 2.08 0.5 0.85", "132 In4 1.037 1.45 0.4 0.25", "133 InHf2 0.970 2.43 0.7 0.69", "134 In3Hf 0.997 1.73 0.9 0.62", "135 In3 0.966 2.63 0.2 0.48", "136 In4 1.053 1.52 1.1 0.80", "137 In3 1.012 1.65 1.3 0.72", "138 In3 0.984 1.88 0.2 1.25", "139 In3Hf 0.983 1.85 1.0 0.48", "140 In3Hf 1.033 1.47 0.6 0.89", "141 In3Hf 1.004 1.60 0.8 0.39", "142 In3Hf 1.005 1.62 0.6 1.11", "143 In3Hf 0.975 2.18 0.8 1.46", "144 In4 0.993 1.78 0.7 0.35", "145 In3Hf 1.004 1.72 0.6 1.22", "146 In4 1.035 1.49 1.0 0.79", "147 In3Hf 1.001 1.56 0.7 0.97", "148 In3Hf 1.003 1.59 0.4 0.98", "149 In2Hf 1.041 1.49 1.4 0.79", "150 In4 0.988 1.72 0.4 1.56", "151 In2Hf 0.989 1.77 1.2 0.27", "152 In3 1.003 1.67 0.8 0.68", "153 InHf2 0.991 1.72 0.6 1.32", "154 In4 1.022 1.53 0.6 1.13"], "mean_eV": 0.7, "standard_deviation_eV": 0.36, "mean_by_metals_eV": {"In2Hf": "0.47 at 13 sites", "In3": "0.48 at 15 sites", "InHf2": "0.75 at 7 sites", "In3Hf": "0.80 at 37 sites", "In4": "0.82 at 22 sites"}}, "O_on_which_no_minimum_was_kept": {"In4": 1}, "cell's_gap_eV": {"r²SCAN": 1.61, "HSE06": 2.57, "DD-PBE0": 3.2, "HISS": 3.48, "HSE06, relaxed": 2.61}, "lowest_at_charge_+1": [{"site": "O 73 (In2Hf)", "its_metals_in_the_perfect_film_(and_how_many_O_each_has)": "Hf at 2.07 Å (6 O), In at 2.10 Å (6 O), In at 2.23 Å (6 O)", "hydrogen_is": "a hydroxyl", "hydrogen": [{"nearest_O_Å": 0.995, "next_O_Å": 1.75, "between_those_O_Å": 2.74, "nearest_O's_metals": "In at 2.21 Å (6 O), Hf at 2.26 Å (6 O), In at 2.50 Å (7 O)", "Bader_charge_e": 0.62}], "H's_wavenumbers_cm⁻¹": [3128, 1095, 998], "film's_change": {"furthest_move": "O by 0.52 Å", "move_over_0.5_Å": "1 O", "bonds_made": "1 In–O"}, "atoms_within_3.5_Å_xyz": "H 0.00 0.00 0.00; O -0.79 0.48 0.37; O 1.39 -0.64 -0.85; In -1.55 1.23 -1.89; O -1.58 -2.22 0.28; In -0.27 2.52 1.06; O -0.68 -0.57 -2.65; Hf -2.06 -0.76 1.76; In 2.75 0.79 -0.04; O -0.37 2.85 -1.19; In -0.81 -2.44 -1.76; O -0.25 -1.86 2.57; O 0.20 1.40 2.87; O 1.92 2.54 0.72; O -3.18 -0.09 -1.22; In 1.26 -0.44 3.15; In 1.48 -0.04 -3.11; O 2.87 -0.06 1.93", "formation_energy_eV": {"r²SCAN": -1.04, "HSE06": -0.93, "DD-PBE0": -0.64, "HISS": -0.62, "HSE06, relaxed": -0.89}}, {"site": "O 88 (In2Hf)", "its_metals_in_the_perfect_film_(and_how_many_O_each_has)": "Hf at 2.03 Å (6 O), In at 2.10 Å (6 O), In at 2.23 Å (7 O)", "hydrogen_is": "a hydroxyl", "hydrogen": [{"nearest_O_Å": 0.998, "next_O_Å": 1.68, "between_those_O_Å": 2.67, "nearest_O's_metals": "Hf at 2.14 Å (6 O), In at 2.17 Å (6 O)", "Bader_charge_e": 0.63}], "H's_wavenumbers_cm⁻¹": [3013, 1054, 890], "film's_change": {"furthest_move": "O by 0.57 Å", "move_over_0.5_Å": "1 O", "bonds_broken": "2 In–O", "bonds_made": "1 In–O"}, "atoms_within_3.5_Å_xyz": "H 0.00 0.00 0.00; O 0.87 -0.34 -0.34; O -1.30 0.92 0.56; In 2.34 1.17 0.15; O -0.97 -0.17 -2.46; O -1.95 -1.85 0.43; In -1.19 -2.06 -1.60; In -1.93 1.52 -1.55; Hf 2.17 -2.02 -0.65; Hf -2.42 -0.34 1.87; In -0.68 2.85 1.23; O -0.64 -1.50 2.72; O 0.32 -3.21 -0.64; O 2.56 0.30 2.14; O 1.89 1.96 -1.97; In 0.88 -0.10 3.26; O 1.52 2.90 0.91; In 1.19 0.40 -3.18; O -0.76 3.23 -1.04", "formation_energy_eV": {"r²SCAN": -1.0, "HSE06": -0.93, "DD-PBE0": -0.64, "HISS": -0.69, "HSE06, relaxed": -0.87}}, {"site": "O 98 (In3)", "its_metals_in_the_perfect_film_(and_how_many_O_each_has)": "In at 2.01 Å (6 O), In at 2.12 Å (5 O), In at 2.13 Å (6 O)", "hydrogen_is": "a hydroxyl", "hydrogen": [{"nearest_O_Å": 1.015, "next_O_Å": 1.65, "between_those_O_Å": 2.66, "nearest_O's_metals": "In at 2.11 Å (6 O), In at 2.31 Å (6 O), In at 2.44 Å (6 O)", "Bader_charge_e": 0.62}], "H's_wavenumbers_cm⁻¹": [2770, 1250, 1070], "film's_change": {"furthest_move": "O by 0.89 Å", "move_over_0.5_Å": "4 O and 2 In", "bonds_broken": "3 In–O and 1 Hf–O", "bonds_made": "4 In–O and 1 Hf–O"}, "atoms_within_3.5_Å_xyz": "H 0.00 0.00 0.00; O 0.10 -0.37 -0.94; O -0.20 0.66 1.49; In -1.89 -0.76 -1.53; In 1.50 -2.18 -0.61; In 1.92 1.14 -1.57; O 0.91 -2.18 1.49; O 2.77 -0.44 -0.52; In 0.93 -0.55 2.82; O -3.03 -0.43 0.25; In -2.29 0.50 2.03; O 1.61 2.74 -0.20; In 0.99 2.43 1.87; O -1.56 -2.88 -0.12", "formation_energy_eV": {"r²SCAN": -0.98, "HSE06": -0.76, "DD-PBE0": -0.48, "HISS": -0.34, "HSE06, relaxed": -0.69}}, {"site": "O 85 (In3)", "its_metals_in_the_perfect_film_(and_how_many_O_each_has)": "In at 2.09 Å (5 O), In at 2.17 Å (6 O), In at 2.21 Å (5 O)", "hydrogen_is": "a hydroxyl", "hydrogen": [{"nearest_O_Å": 0.983, "next_O_Å": 1.9, "between_those_O_Å": 2.85, "nearest_O's_metals": "In at 2.15 Å (6 O), In at 2.24 Å (6 O)", "Bader_charge_e": 0.6}], "H's_wavenumbers_cm⁻¹": [3392, 982, 922], "film's_change": {"furthest_move": "In by 1.39 Å", "move_over_0.5_Å": "2 In and 4 O", "bonds_broken": "6 In–O", "bonds_made": "6 In–O"}, "atoms_within_3.5_Å_xyz": "H 0.00 0.00 0.00; O 0.03 -0.91 -0.38; O -0.67 1.63 0.72; In -0.95 -0.60 -2.37; In 2.05 -1.47 -0.81; In -0.97 0.42 2.49; O 2.72 0.03 0.85; O -2.63 0.11 -1.29; O -2.25 -1.12 1.83; O 2.66 0.38 -1.69; In -2.54 1.89 -0.29; In -2.57 -2.06 -0.08; In 2.68 1.97 -0.01; O 1.03 0.80 3.20; O 0.90 -1.40 -3.05; O -0.08 1.26 -3.25", "formation_energy_eV": {"r²SCAN": -0.92, "HSE06": -0.83, "DD-PBE0": -0.54, "HISS": -0.51, "HSE06, relaxed": -0.82}}], "lowest_H⁻_at_charge_−1,_from_157_starts": [{"hydrogen_is": "H on metal", "hydrogen": [{"nearest_O_Å": 2.393, "its_metals": "In at 1.83 Å (6 O), In at 1.86 Å (5 O), Hf at 2.28 Å (7 O)", "Bader_charge_e": -0.49}], "H's_wavenumbers_cm⁻¹": [1771, 980, 757], "film's_change": {"furthest_move": "O by 0.54 Å", "move_over_0.5_Å": "1 O"}, "atoms_within_3.5_Å_xyz": "H 0.00 0.00 0.00; In 0.61 0.63 -1.61; In 0.16 -1.55 1.02; Hf -0.75 1.87 1.08; O -0.40 0.26 2.35; O 1.26 2.03 0.51; O -1.13 -0.60 -2.12; O -2.36 0.82 0.07; O -0.72 2.28 -1.07; O 2.12 -0.90 1.51; O 0.86 -2.59 -0.73; O -1.85 -2.26 0.53; O 2.73 0.62 -1.30; In 1.88 1.01 2.27; In -2.85 -1.06 -1.03; Hf -0.14 -2.30 -2.51", "formation_energy_eV": {"r²SCAN": 1.11, "HSE06": 1.01, "DD-PBE0": 0.72, "HISS": 0.66, "HSE06, relaxed": 0.95}}, {"hydrogen_is": "H on metal", "hydrogen": [{"nearest_O_Å": 2.288, "its_metals": "In at 1.72 Å (5 O), In at 2.30 Å (5 O)", "Bader_charge_e": -0.38}], "H's_wavenumbers_cm⁻¹": [1836, 712, 520], "film's_change": {"furthest_move": "O by 1.05 Å", "move_over_0.5_Å": "4 O and 2 In", "bonds_broken": "4 In–O and 1 Hf–O", "bonds_made": "3 In–O and 1 Hf–O"}, "atoms_within_3.5_Å_xyz": "H 0.00 0.00 0.00; In 0.21 1.70 -0.02; O -0.56 -1.89 -1.16; In 1.41 -1.80 -0.28; O 1.42 -0.91 1.58; O -0.40 1.22 -2.37; O -1.67 2.03 0.88; In -2.02 -1.91 0.54; In -1.79 -0.35 -2.27; O 2.11 -0.70 -1.97; O -2.93 -0.31 -0.47; O -1.53 -1.38 2.51; O 1.35 2.45 1.72; O 2.07 2.33 -1.08; In 0.26 -0.86 3.30", "formation_energy_eV": {"r²SCAN": 1.14, "HSE06": 1.0, "DD-PBE0": 0.7, "HISS": 0.55, "HSE06, relaxed": 0.94}}], "level_(+1/−1)_with_H⁻_alone_at_−1,_from_the_conduction_edge_eV": {"r²SCAN": 1.07, "HSE06": 0.96, "DD-PBE0": 0.67, "HISS": 0.62, "HSE06, relaxed": 0.91}, "methods_agree_on_its_sign": true, "lowest_hydroxyls_beside_two_trapped_electrons_at_charge_−1,_from_260_starts": [{"hydrogen_is": "a hydroxyl", "hydrogen": [{"nearest_O_Å": 1.001, "next_O_Å": 1.71, "between_those_O_Å": 2.68, "nearest_O's_metals": "In at 2.16 Å (6 O), Hf at 2.17 Å (6 O), In at 2.51 Å (6 O)", "Bader_charge_e": 0.62}], "trapped_electrons": {"of_the_highest_filled_level": "In with 6 O has 20% (and gains 0.61 e), In with 5 O has 13% (and gains 0.31 e)", "closest_of_those_metals": "In–In at 2.91 Å, against 3.56 in the perfect film"}, "H's_wavenumbers_cm⁻¹": [2993, 1106, 871], "film's_change": {"furthest_move": "O by 0.84 Å", "move_over_0.5_Å": "1 O", "bonds_broken": "1 In–O"}, "atoms_within_3.5_Å_xyz": "H 0.00 0.00 0.00; O 0.16 -0.51 0.85; O 0.16 1.02 -1.36; O -2.51 0.61 0.83; O 2.63 -0.79 -0.13; Hf 1.40 -2.28 0.66; In 1.86 -0.02 -2.04; In -1.49 -1.03 2.14; O 0.23 -2.54 -1.16; In -1.29 2.14 1.53; In 2.13 0.61 1.93; O -2.26 -1.99 0.29; In -2.87 -0.32 -1.09; O 0.67 2.35 2.22; In 1.25 2.99 -0.98; O 2.58 2.16 0.42", "formation_energy_eV": {"r²SCAN": 0.76, "HSE06": 0.65, "DD-PBE0": 0.37, "HISS": 0.55, "HSE06, relaxed": 0.56}, "notes": ["Here, in r²SCAN and HSE06, the highest filled level lies over the conduction edge or within 0.3 eV of it, so in a larger cell the band may take its electrons."]}, {"hydrogen_is": "a hydroxyl", "hydrogen": [{"nearest_O_Å": 0.992, "next_O_Å": 1.65, "between_those_O_Å": 2.64, "nearest_O's_metals": "In at 2.25 Å (5 O), In at 2.28 Å (5 O), In at 2.56 Å (6 O)", "Bader_charge_e": 0.6}], "trapped_electrons": {"of_the_highest_filled_level": "In with 4 O has 22% (and gains 0.66 e), In with 5 O has 14% (and gains 0.38 e)", "closest_of_those_metals": "In–In at 2.88 Å, against 3.42 in the perfect film"}, "H's_wavenumbers_cm⁻¹": [3159, 1141, 879], "film's_change": {"furthest_move": "O by 2.13 Å", "move_over_0.5_Å": "1 O", "bonds_broken": "2 In–O", "bonds_made": "1 In–O"}, "atoms_within_3.5_Å_xyz": "H 0.00 0.00 0.00; O 0.24 -0.18 0.95; O -0.43 0.53 -1.50; O -2.20 -1.26 0.58; In 1.32 1.75 1.49; In 1.59 0.62 -2.13; In -1.86 -1.16 -1.63; In -0.57 -2.17 1.62; In -2.03 0.48 1.92; O 1.88 -1.45 -1.70; O 2.39 1.64 -0.39; O -0.72 2.12 2.22; O -0.49 -2.83 -1.39", "formation_energy_eV": {"r²SCAN": 0.77, "HSE06": 0.59, "DD-PBE0": 0.3, "HISS": 0.38, "HSE06, relaxed": 0.55}}, {"hydrogen_is": "a hydroxyl", "hydrogen": [{"nearest_O_Å": 1.03, "next_O_Å": 1.47, "between_those_O_Å": 2.48, "nearest_O's_metals": "In at 2.18 Å (6 O), In at 2.28 Å (5 O), In at 2.29 Å (4 O)", "Bader_charge_e": 0.63}], "trapped_electrons": {"of_the_highest_filled_level": "In with 4 O has 25% (and gains 0.69 e), In with 4 O has 15% (and gains 0.44 e)", "closest_of_those_metals": "In–In at 2.83 Å, against 3.55 in the perfect film"}, "H's_wavenumbers_cm⁻¹": [2459, 1238, 1129], "film's_change": {"furthest_move": "O by 3.44 Å", "move_over_0.5_Å": "6 O and 2 In", "bonds_broken": "10 In–O and 1 Hf–O", "bonds_made": "9 In–O and 1 Hf–O"}, "atoms_within_3.5_Å_xyz": "H 0.00 0.00 0.00; O -0.34 -0.74 -0.63; O 0.12 1.13 0.94; In -2.32 -1.06 0.21; In -1.21 2.22 -0.45; O -2.36 1.02 0.95; In 0.57 -2.68 0.18; O 0.90 2.45 -1.16; In -0.39 -0.22 -2.85; In 1.98 2.03 0.72; O 2.99 0.57 -0.38; O 0.35 -0.42 3.03; Hf -0.73 1.34 2.77; O -1.70 1.30 -2.35; O 2.02 -2.12 -1.29; O -1.60 -3.05 0.02", "formation_energy_eV": {"r²SCAN": 0.84, "HSE06": 0.67, "DD-PBE0": 0.37, "HISS": 0.47, "HSE06, relaxed": 0.63}, "notes": ["The film doesn't go back once this form is undone, but in r²SCAN stays 2.37 eV over where it began, which could hide a gain of its own."]}], "that_level_with_the_lower_of_H⁻_and_a_hydroxyl_beside_two_trapped_electrons_eV": {"r²SCAN": 0.9, "HSE06": 0.76, "DD-PBE0": 0.47, "HISS": 0.53, "HSE06, relaxed": 0.72}, "methods_agree_on_that_one's_sign": true, "note_on_it": "In r²SCAN it rests on a shallow trap, whose electrons the band may take in a larger cell.", "notes": ["The defect was undone at 45 minima of charge +1, and the film gained under 0.05 eV at each."], "run_times": ["rough r²SCAN relaxations of a search, in our DFT code, 147 runs (155 to 156 atoms): 47 to 1,752 s each on 4 vCPUs (AMD EPYC, AMD EPYC 9755, Intel Xeon).", "r²SCAN single points at the search's sites, with the search for lower states, in our DFT code, 4 runs (156 atoms): 113 to 128 s each on one H100.", "r²SCAN relaxation and single point, in our DFT code, 14 runs (155 to 156 atoms): 193 to 726 s each on 8 vCPUs (AMD EPYC, AMD EPYC 9755, Intel Xeon).", "single points in HSE06, DD-PBE0, HISS, with the search for lower states, in our DFT code, 21 runs (155 to 156 atoms): 42 to 111 s each on one H100.", "HSE06 relaxation and single point, in our DFT code, 13 runs (155 to 156 atoms): 23 to 41 s each on one H100.", "single points in r²SCAN, HSE06, DD-PBE0, HISS, with the search for lower states, in our DFT code (155 atoms): 124 s on one H100.", "single points in HSE06, with the search for lower states, in our DFT code (155 atoms): 39 s on one H100.", "the whole cell's rough r²SCAN force constants, by finite differences, in our DFT code, 16 runs (156 atoms): 122 to 247 s each on one H100.", "r²SCAN saddle search and single point, in our DFT code, 8 runs (156 atoms): 272 to 575 s each on 8 vCPUs (AMD EPYC, AMD EPYC 9755, Intel Xeon).", "HSE06 saddle search and single point, in our DFT code, 8 runs (156 atoms): 30 to 56 s each on one H100.", "the molecule H₂ in each method, in our DFT code (2 atoms): 69 s on one H200.", "r²SCAN force constants by finite differences, in our DFT code, 12 runs (156 atoms): 253 to 659 s each on 8 vCPUs (AMD EPYC, AMD EPYC 9755, Intel Xeon)."]}